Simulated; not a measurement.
{"formula": "C11H12Br2N2Pd", "space_group": "P-1", "property": "band gap", "method": {"name": "HSE06, without phonons or spin–orbit coupling, but for the values that name the coupling", "program": "dft", "known_error": ""}, "notes": ["Coordinates of k are in the reciprocal axes of the conventional cell."], "values": {"band_gap_eV": 2.37, "gap_type": "indirect, but nearly direct", "valence_top_at": "zone-boundary point k = (0.5, 0.5, 0)", "conduction_bottom_at": "zone-boundary point k = (0, 0.5, 0)", "least_direct_gap_eV": 2.39, "least_direct_gap_at": "zone-boundary point k = (0, 0.5, 0.5)", "band_gap_with_spin_orbit_eV": 2.32}, "structure": {"cell": {"a": 5.674, "b": 8.115, "c": 13.754, "alpha": 85.55, "beta": 86.29, "gamma": 80.16}, "sites": [["N", "2i", 0.0005, 0.1621, 0.4069], ["N", "2i", 0.0312, 0.9324, 0.3287], ["H", "2i", -0.0324, 0.4249, 0.2362], ["H", "2i", 0.0774, 0.6594, 0.4901], ["H", "2i", 0.0369, 0.1547, 0.1852], ["H", "2i", 0.1076, 0.3973, 0.407], ["H", "2i", 0.2276, 0.2448, 0.4986], ["H", "2i", 0.1997, 0.6126, 0.9541], ["H", "2i", 0.3302, 0.0315, 0.714], ["H", "2i", 0.3313, 0.9901, 0.3982], ["H", "2i", 0.2936, 0.8754, 0.9686], ["H", "2i", 0.3676, 0.7379, 0.6152], ["H", "2i", 0.3685, 0.0142, 0.1004], ["H", "2i", 0.3887, 0.401, 0.8589], ["Pd", "2i", 0.1763, 0.7135, 0.255], ["C", "2i", 0.0688, 0.2948, 0.4585], ["C", "2i", 0.1468, 0.023, 0.3793], ["C", "2i", 0.1412, 0.3878, 0.1985], ["C", "2i", 0.1996, 0.9828, 0.676], ["C", "2i", 0.1807, 0.2266, 0.167], ["C", "2i", 0.221, 0.8392, 0.6276], ["C", "2i", 0.2935, 0.5084, 0.1911], ["C", "2i", 0.3652, 0.6355, 0.915], ["C", "2i", 0.3773, 0.1432, 0.1137], ["C", "2i", 0.4238, 0.7933, 0.9255], ["C", "2i", 0.482, 0.5072, 0.86], ["Br", "2i", 0.0769, 0.1945, 0.8855], ["Br", "2i", 0.493, 0.6258, 0.3713]], "relaxed_in": "r²SCAN+rVV10", "starting_structure": "a measured one from the Crystallography Open Database"}, "ground_state": {"method": "r²SCAN+rVV10", "program": "dft", "energy_above_hull_meV_per_atom": 273, "band_gap_eV": 1.41, "magnetic_order": "none"}, "notes_on_the_results": {"notes": ["The gap with spin–orbit coupling is HSE06's, less the 0.05 eV that the coupling takes from the gap in r²SCAN on this structure."]}, "run_times": {"this_property": ["HSE06 single point with band energies (56 atoms, 18 k-points, bands at 7 k-points): 38 s on 32 vCPUs (Intel Xeon).", "r²SCAN single point, 2 runs (56 atoms): 13 s (16 k-points) and 28 s (72 k-points) on 16 vCPUs (Intel Xeon).", "r²SCAN single point with band energies, 2 runs (56 atoms, 16 k-points): 28 s (bands at 75 k-points) and 33 s (bands at 72 k-points) on 16 vCPUs (Intel Xeon).", "r²SCAN+SOC single point with band energies (56 atoms, 16 k-points, with a search for the band edges over many further k-points): 24 s on 16 vCPUs (Intel Xeon).", "Together these used 54 vCPU-minutes.", "Of these, the runs added for a study of the band edges with spin–orbit coupling (methods run: r²SCAN, r²SCAN+SOC) used 34 vCPU-minutes.", "A calculation may also rest on runs that weren't added for it."]}}